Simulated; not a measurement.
{"formula": "Na2Ag3Cl8", "space_group": "C2/m", "property": "magnetic ground state among collinear orders", "method": {"name": "r²SCAN+rVV10", "program": "dft", "known_error": "On oxides and halides that come out as metals without a U in our tests, it told rightly whether a magnet has a net moment or is an antiferromagnet in 25 of 44, and gave moments to 32 of 38 that have no magnetic order. Its competing phases and elements may have used any of our builds. Put on one zero, their energies agreed within 0.13 meV per atom in nine of ten, but about one magnetic run in fifty ended in another state."}, "notes": ["The moments are spins alone, and a site's is that within a sphere whose radius is about 0.4 of its atom's shortest bond.", "A label such as Ag1 counts that element's sites, in the structure's order.", "Without a U, r²SCAN+rVV10 can turn an insulating oxide or halide with moments into a metal.", "r²SCAN+rVV10 can give a metal moments that are too large, or that the real one lacks, and can choose the wrong order."], "caution": "Some of these results are doubtful; see the notes after them.", "values": {"magnetic_order": "antiferromagnetic", "kind_of_order_is_decided_in_this_method": false, "net_moment_μB_per_formula_unit": 0.0, "site_moments_μB": {"Ag1": [0.28, -0.28], "Ag2": [0.33, -0.33], "Cl1": [0.19, -0.19], "Cl2": [0.2, -0.2], "Cl3": [0.08, -0.08]}, "list_of_orders": [{"order": "the ground state's order (spins opposed in none of the Ag2–Ag2 pairs at 3.55 Å, none of the Ag1–Ag2 pairs at 3.91 Å and all of the Ag2–Ag2 pairs at 6.70 Å)", "energy_meV_per_magnetic_atom": -0.7}, {"order": "spins opposed in none of the Ag2–Ag2 pairs at 3.55 Å, all of the Ag1–Ag2 pairs at 3.91 Å and all of the Ag2–Ag2 pairs at 6.70 Å", "energy_meV_per_magnetic_atom": -0.6}, {"order": "parallel spins", "energy_meV_per_magnetic_atom": 0}, {"order": "spins opposed in all of the Ag2–Ag2 pairs at 3.55 Å, none of the Ag1–Ag2 pairs at 3.91 Å and half of the Ag2–Ag2 pairs at 6.70 Å", "energy_meV_per_magnetic_atom": 4.1}]}, "structure": {"cell": {"a": 13.396, "b": 7.166, "c": 6.941, "beta": 104.85}, "sites": [["Na", "4i", 0.2623, 0, 0.8308], ["Ag", "2a", 0, 0, 0], ["Ag", "4h", 0, 0.2527, 0.5], ["Cl", "4i", 0.1182, 0, 0.4425], ["Cl", "4i", 0.3782, 0, 0.5434], ["Cl", "8j", 0.1124, 0.2368, 0.9245]], "relaxed_in": "r²SCAN+rVV10", "starting_structure": "a calculated one from the Alexandria database"}, "ground_state": {"method": "r²SCAN+rVV10", "program": "dft", "energy_above_hull_meV_per_atom": 39}, "notes_on_the_results": {"notes": ["By their coarse meshes of k-points, the list's energies can be several meV off.", "The magnetic order is undecided, since the lowest states are too close to rank with confidence. One of them has a net moment of 2.4 μB per formula unit, and the values are for another. Spins are parallel out to 6.38 Å, and opposed in all of the Ag2–Ag2 pairs at 6.70 Å and in all of the Ag1–Ag2 pairs at 6.94 Å. The spins form alternating (100) layers, 6.5 Å apart.", "This is the lowest state found from 20 collinear starts. The list's distances and energies, per Ag, are from rougher runs with fewer k-points, on the structure relaxed from parallel spins. With the full k-points, and relaxed only where that promised a gain, this state lies 1.0 meV per Ag below parallel spins. Relaxing this order promised next to no gain, so its structure is the one to which the parallel start relaxed. The list leaves out further states, from +0.4 up."]}}